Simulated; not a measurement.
{"property": "binding energies and charge levels of a defect pair", "host": "α-Al₂O₃", "formula": "Al2O3", "space_group": "R-3c", "defect": "La on a site of Al next to an interstitial O", "symbol": "La_Al–O_i", "method": "The defects' values and the gaps are calculated by DFT, and not measured. The main ones are the hybrid HSE06's, with PBE0's and r²SCAN's beside them where those were obtained. The program is the DFT code (and for some runs version 0.2.0), a plane-wave PAW code, at 420 eV, with one mean-value k-point in each supercell. In every functional the cell is held at r²SCAN's lattice, and the host's sites and the distances between them are r²SCAN's. At each charge r²SCAN relaxed many starts in the small cell (sites, bonds made or broken, spins and random moves), and the best of those in the main cell. HSE06 then relaxed the best few at the charges that might be stable, with further starts where a carrier might settle on one atom. PBE0, whose gap is wider, relaxed HSE06's lowest states again. Charged cells have Kumagai and Oba's correction (Phys. Rev. B 89, 195205), by our own code, with the static permittivity. Band edges are the perfect crystal's in the same functional, a hybrid's from a coarse mesh plus r²SCAN's change to a fine one, and they aren't shifted to the measured gap. As a check of the size, r²SCAN's lowest structures were relaxed again in the large cell. There is no spin–orbit coupling, dispersion term or vibrational energy. Each run's spin is collinear and fixed. Open shells with no net spin were tried only on dangling bonds in a covalent crystal, or where some moments had turned over by themselves. Holes on separate anions were mostly tried only with parallel spins, so their net spin is undecided.", "known_error": "Against 60 measured levels of pairs, most of them in Si and none a deep one in an oxide, this method's HSE06 missed by 0.09 eV on average and by at most 0.42, so close levels or spins may be in the wrong order, and 14 of the 60 came out metastable or at or beyond a band's edge. Against 18 measured binding energies HSE06 missed by 0.21 eV on average and by at most 0.74, nearly always binding too strongly. Other functionals' values weren't checked against measurements. Levels in wide-gap oxides and nitrides are probably less sure, since they move with the share of exact exchange. The large cell moved about 95% of r²SCAN's levels and bindings by 0.09 eV or less, though it tends to move a layered host's further. Searching 61 defects again, with three times the random moves, found a lower state in HSE06 for 5 of them, by 0.2 to 0.5 eV, and at 7 of 183 stable charges.", "definitions": "The two parts are nearest neighbours of their kinds of site, and an interstitial lies beside its partner or on an atom beside it. A binding energy is the separate parts' energy less the pair's, so it's positive where they attract. At a fixed charge the parts share it in the cheapest way that their counted states allow, which may leave a hole (h⁺) or an electron (e⁻) to the crystal. At a given Fermi level each has its own stable charge, and electrons come and go at that level. A neutral defect is the lowest of its neutral state and its charged ones with their carriers given to the crystal, at the band's edge or self-trapped. Each charge has the lowest sites, shape and spin that were found for it, so a level may join states on unlike sites. Levels are thermodynamic. Stable charges, structures and unlabelled values are HSE06's. A level at or just beyond an edge is of a localised state, and may lie inside the real gap, above all where HSE06's is too narrow. Another functional's values are for the same charges, from its own valence band, and may lie outside its own gap. They're left out where no such state was obtained in it, or its lowest isn't counted. A state isn't counted if a carrier has over 30% of its weight spread on the far half of the atoms, so shallow, hydrogen-like levels are missing, and such a donor or acceptor shows as charged across the gap. Nor is one in which the host breaks down at an extreme charge, by joining its anions with more holes than the parts bring or by further atoms leaving their sites, though most that have a milder charge's shape do count, as do most pairs with v_O at +2. Such states weren't searched in full. A state's energy is its cell's less the perfect cell's, with its electrons exchanged at the valence band's top and no reservoir for its atoms. Its nearest atoms are in Å from its middle. An atom's moment is the spin in its share of the cell, which can be a neighbour's dangling bond's. A small v is a vacancy.", "notes_with_values_in_HSE06_unless_they_name_another_method": ["Some of these results are doubtful; see the notes after them."], "band_gap_eV": {"HSE06": 8.11, "PBE0": 8.86, "r2SCAN": 7.14}, "binding_energies": {"at_fixed_charge": [{"reaction": "La_Al(+1) + O_i(+1) → La_Al–O_i(+2)", "binding_eV": {"HSE06": 0.57, "PBE0": 0.57, "r2SCAN": 0.49, "r2SCAN_in_the_large_cell": 0.53}}, {"reaction": "La_Al(0) + O_i(+1) → La_Al–O_i(+1)", "binding_eV": {"HSE06": 0.95, "PBE0": 0.91, "r2SCAN": 0.93, "r2SCAN_in_the_large_cell": 0.96}}, {"reaction": "La_Al(0) + O_i(0) → La_Al–O_i(0)", "binding_eV": {"HSE06": 0.73, "PBE0": 0.73, "r2SCAN": 0.71, "r2SCAN_in_the_large_cell": 0.74}}, {"reaction": "La_Al(0) + O_i(-2) → La_Al–O_i(-2)", "binding_eV": {"HSE06": 0.69, "PBE0": 0.69, "r2SCAN": 0.71, "r2SCAN_in_the_large_cell": 0.71}}], "by_fermi_level_in_HSE06": [{"fermi_level": "the valence band's top", "reaction": "La_Al(+2) + O_i(+2) + 2 e⁻ → La_Al–O_i(+2)", "binding_eV": {"HSE06": 0.11}}, {"fermi_level": "mid-gap", "reaction": "La_Al(0) + O_i(0) → La_Al–O_i(0)", "binding_eV": {"HSE06": 0.73}}, {"fermi_level": "the conduction band's bottom", "reaction": "La_Al(0) + O_i(-2) → La_Al–O_i(-2)", "binding_eV": {"HSE06": 0.69}}], "between_neutral_defects_in_HSE06": {"binding_eV": {"HSE06": 0.73}, "with_their_carriers_in_the_crystal": []}}, "stable_charges_in_HSE06": [2, 1, 0, -2], "charge_transition_levels": [{"transition": "(+2/+1)", "above_valence_band_eV": {"HSE06": 0.4, "PBE0": 0.82, "r2SCAN": -0.14, "r2SCAN_in_the_large_cell": -0.14}, "below_conduction_band_in_HSE06_eV": 7.7}, {"transition": "(+1/0)", "above_valence_band_eV": {"HSE06": 1.44, "PBE0": 1.79, "r2SCAN": 0.78, "r2SCAN_in_the_large_cell": 0.77}, "below_conduction_band_in_HSE06_eV": 6.66}, {"transition": "(0/-2)", "above_valence_band_eV": {"HSE06": 4.28, "PBE0": 4.66, "r2SCAN": 3.44, "r2SCAN_in_the_large_cell": 3.46}, "below_conduction_band_in_HSE06_eV": 3.82}], "levels_of_metastable_charges_between": [{"transition": "(0/-1)", "above_valence_band_eV": {"HSE06": 4.81, "r2SCAN": 3.81}, "below_conduction_band_in_HSE06_eV": 3.3}, {"transition": "(-1/-2)", "above_valence_band_eV": {"HSE06": 3.76, "r2SCAN": 3.07}, "below_conduction_band_in_HSE06_eV": 4.35}], "parts_alone": {"La_Al": {"stable_charges_in_HSE06": [2, 1, 0], "charge_transition_levels": [{"transition": "(+2/+1)", "above_valence_band_eV": {"HSE06": 0.36, "PBE0": 0.74, "r2SCAN": -0.15, "r2SCAN_in_the_large_cell": -0.14}, "below_conduction_band_in_HSE06_eV": 7.74}, {"transition": "(+1/0)", "above_valence_band_eV": {"HSE06": 0.78, "PBE0": 1.16, "r2SCAN": 0.3, "r2SCAN_in_the_large_cell": 0.28}, "below_conduction_band_in_HSE06_eV": 7.33}]}, "O_i": {"stable_charges_in_HSE06": [2, 1, 0, -2], "charge_transition_levels": [{"transition": "(+2/+1)", "above_valence_band_eV": {"HSE06": 0.1, "PBE0": 0.47, "r2SCAN": -0.36, "r2SCAN_in_the_large_cell": -0.35}, "below_conduction_band_in_HSE06_eV": 8.01}, {"transition": "(+1/0)", "above_valence_band_eV": {"HSE06": 1.23, "PBE0": 1.6, "r2SCAN": 0.55, "r2SCAN_in_the_large_cell": 0.56}, "below_conduction_band_in_HSE06_eV": 6.88}, {"transition": "(0/-2)", "above_valence_band_eV": {"HSE06": 4.26, "PBE0": 4.64, "r2SCAN": 3.44, "r2SCAN_in_the_large_cell": 3.44}, "below_conduction_band_in_HSE06_eV": 3.84}], "levels_of_metastable_charges_between": [{"transition": "(0/-1)", "above_valence_band_eV": {"HSE06": 4.68, "PBE0": 5.07, "r2SCAN": 3.72, "r2SCAN_in_the_large_cell": 3.72}, "below_conduction_band_in_HSE06_eV": 3.42}, {"transition": "(-1/-2)", "above_valence_band_eV": {"HSE06": 3.84, "PBE0": 4.22, "r2SCAN": 3.16, "r2SCAN_in_the_large_cell": 3.16}, "below_conduction_band_in_HSE06_eV": 4.27}]}}, "states": [{"method": "HSE06", "charge": 2, "stable_for_fermi_levels_eV": [0.0, 0.4], "net_spin_μB": 2, "structure": "One La lies 0.62 Å from a 6-fold site of Al, with 11 O at 2.11 to 3.06 Å. One O lies 0.87 Å from a 4-fold site of O, with 1 O at 1.31 Å, 1 Al at 1.79 Å and 1 La at 2.52 Å. Those two atoms are 2.52 Å apart. Of the host's other atoms, these have drawn apart: Al–O from 1.86 to 2.51 Å. Its largest moments, in μB, are 0.56 on O, 0.50 on O, 0.34 on O and 0.30 on O.", "energy_eV": {"HSE06": -6276.58}, "of_which_Kumagai_Oba_correction_eV": 1.165, "nearest_atoms": ["La -0.75 -0.61 0.80", "O 0.75 0.61 -0.80", "O -0.43 0.95 -1.25", "Al 1.89 0.76 -2.18", "O -1.90 -2.36 1.03", "O -1.73 1.27 1.09", "O 1.47 -0.83 1.08", "O 2.67 -0.64 -1.23", "O 2.39 2.26 -1.18", "O 0.64 2.16 1.05", "O 0.02 -1.84 -1.23", "O -2.28 -0.64 -1.22", "Al -0.94 2.43 -0.19", "O 3.19 -2.01 0.88"], "next_state_found": {"method": "HSE06", "higher_by_eV": {"HSE06": 0.13}, "net_spin_μB": 2, "structure": "One O lies between the sites, with 1 O at 1.32 Å, 1 Al at 1.79 Å and 1 La at 2.66 Å. One La lies 0.55 Å from a 6-fold site of Al, with 11 O at 2.14 to 3.08 Å. Those two atoms are 2.66 Å apart. Of the host's other atoms, these have drawn apart: Al–O from 1.86 to 2.57 Å. Its largest moments, in μB, are 0.62 on O, 0.50 on O, 0.29 on O, 0.20 on O and 0.16 on O."}}, {"method": "HSE06", "charge": 1, "stable_for_fermi_levels_eV": [0.4, 1.44], "net_spin_μB": 1, "structure": "One La lies 0.62 Å from a 6-fold site of Al, with 11 O at 2.12 to 3.04 Å. One O lies 0.84 Å from a 4-fold site of O, with 1 O at 1.30 Å, 1 Al at 1.79 Å and 1 La at 2.56 Å. Those two atoms are 2.56 Å apart. Of the host's other atoms, these have drawn apart: Al–O from 1.86 to 2.53 Å. Its largest moments, in μB, are 0.50 on O and 0.31 on O.", "energy_eV": {"HSE06": -6276.177}, "of_which_Kumagai_Oba_correction_eV": 0.426, "nearest_atoms": ["La -0.77 -0.63 0.81", "O 0.77 0.63 -0.81", "O -0.42 0.93 -1.25", "Al 1.94 0.72 -2.16", "O -1.88 -2.42 1.05", "O -1.71 1.28 1.10", "O 1.37 -0.75 1.07", "O 2.44 2.23 -1.17", "O 2.71 -0.68 -1.19", "O 0.67 2.16 1.06", "O 0.06 -1.87 -1.22", "O -2.26 -0.68 -1.22", "Al -0.90 2.41 -0.17"], "next_state_found": {"method": "HSE06", "higher_by_eV": {"HSE06": 0.32}, "net_spin_μB": 1, "structure": "One La lies 0.53 Å from a 6-fold site of Al, with 10 O at 2.16 to 2.99 Å. One O lies between the sites, with 1 O at 1.39 Å, 1 Al at 1.72 Å and 1 La at 2.46 Å. Those two atoms are 2.46 Å apart. Of the host's other atoms, these have drawn apart: Al–O from 1.86 to 2.62 Å. Its largest moments, in μB, are 0.60 on O and 0.31 on O."}}, {"method": "HSE06", "charge": 0, "stable_for_fermi_levels_eV": [1.44, 4.28], "net_spin_μB": 0, "structure": "One La lies 0.50 Å from a 6-fold site of Al, with 10 O at 2.15 to 2.93 Å. One O lies 0.85 Å from a 4-fold site of O, with 1 O at 1.40 Å, 1 Al at 1.73 Å and 1 La at 2.37 Å. Those two atoms are 2.37 Å apart. Of the host's other atoms, these have drawn apart: Al–O from 1.86 to 2.50 Å.", "energy_eV": {"HSE06": -6274.735}, "of_which_Kumagai_Oba_correction_eV": 0, "nearest_atoms": ["La -0.75 -0.54 0.74", "O 0.75 0.54 -0.74", "O -0.49 0.95 -1.24", "Al 1.88 0.81 -2.03", "O -1.88 -2.34 1.09", "O -1.72 1.35 1.15", "O 1.37 -0.72 1.16", "O 2.73 -0.63 -1.13", "O 0.05 -1.87 -1.18", "O 0.67 2.21 1.11", "O -2.34 -0.67 -1.20", "O 2.46 2.34 -1.12", "Al -0.87 2.41 -0.20", "Al -0.79 -0.61 -2.41"]}, {"method": "HSE06", "charge": -1, "stable_for_fermi_levels_eV": null, "net_spin_μB": 1, "structure": "One O lies between the sites, with 3 Al at 1.84 to 2.41 Å, 3 O at 1.87 to 2.38 Å and 1 La at 2.44 Å. One La lies 0.46 Å from a 6-fold site of Al, with 10 O at 2.16 to 2.97 Å. Those two atoms are 2.44 Å apart. Of the host's other atoms, these have drawn apart: O–Al from 1.97 to 2.73 Å. Its largest moments, in μB, are 0.50 on O and 0.44 on O.", "energy_eV": {"HSE06": -6269.926}, "of_which_Kumagai_Oba_correction_eV": -0.105}, {"method": "HSE06", "charge": -2, "stable_for_fermi_levels_eV": [4.28, 8.11], "net_spin_μB": 0, "structure": "One O lies between the sites, with 4 Al at 1.86 to 1.90 Å and 4 O at 2.19 to 2.40 Å. One La lies 0.56 Å from a 6-fold site of Al, with 9 O at 2.15 to 2.89 Å. One O lies between the sites, with 4 Al at 1.82 to 2.08 Å and 3 O at 2.19 to 2.30 Å. A 4-fold site of O is empty, 1.26 Å from the O, 4.01 Å from the La and 1.06 Å from the O.", "energy_eV": {"HSE06": -6266.167}, "of_which_Kumagai_Oba_correction_eV": 0.002, "nearest_atoms": ["O -0.49 -1.12 1.09", "La 2.40 2.09 -0.26", "O -1.25 -0.48 -0.86", "Al 0.01 -1.81 -0.56", "Al -2.24 -0.58 0.69", "Al -0.05 0.76 -1.44", "Al 0.06 0.62 1.49", "Al -0.06 -1.89 2.78", "O 1.18 0.30 0.06", "Al -2.17 -0.60 -2.72", "O 1.48 4.01 0.04", "O 4.54 2.06 0.02", "O -1.62 1.12 -2.33", "O 1.21 -0.54 2.41", "O -1.85 -2.12 2.55", "O -1.44 -2.22 -2.35", "O -1.62 0.68 2.19", "O 0.80 -0.75 -2.18", "O 3.25 0.84 -2.21", "O 0.91 2.12 -2.23", "O 3.17 3.49 -2.20", "O -0.65 2.04 -0.01", "O -0.88 -3.38 0.00", "O -3.25 0.84 0.02"], "next_state_found": {"method": "HSE06", "higher_by_eV": {"HSE06": 0.46}, "net_spin_μB": 0, "structure": "One La lies 0.37 Å from a 6-fold site of Al, with 9 O at 2.17 to 3.01 Å. One O lies between the sites, with 3 Al at 1.80 to 1.94 Å, 3 O at 2.12 to 2.30 Å and 1 La at 2.38 Å. Those two atoms are 2.38 Å apart. Of the host's other atoms, these have drawn apart: Al–O from 1.97 to 2.63 Å."}}, {"method": "HSE06", "charge": -3, "stable_for_fermi_levels_eV": null, "net_spin_μB": 1, "structure": "One O lies between the sites, with 4 Al at 1.82 to 1.91 Å and 5 O at 2.21 to 2.36 Å. One La lies 0.58 Å from a 6-fold site of Al, with 9 O at 2.20 to 3.03 Å. One O lies between the sites, with 4 Al at 1.83 to 2.01 Å and 3 O at 2.21 to 2.30 Å. A 4-fold site of O is empty, 1.30 Å from the O, 3.86 Å from the La and 1.13 Å from the O. Of the host's other atoms, these have drawn together: Al–O from 3.22 to 2.12 Å. Of the host's other atoms, these have drawn apart: O–Al from 1.97 to 2.56 Å. Its largest moments, in μB, are 0.32 on Al, 0.28 on La and 0.10 on O.", "energy_eV": {"HSE06": -6257.484}, "of_which_Kumagai_Oba_correction_eV": 0.459}], "search": {"charges_tried": [-4, -3, -2, -1, 0, 1, 2], "r2SCAN_relaxations_in_the_small_cell": 471, "r2SCAN_relaxations_in_the_main_cell": 53, "HSE06_relaxations": 25}, "host_crystal": {"lattice": "relaxed in r²SCAN", "primitive_cell_Å": ["-4.7587 0.0000 0.0000", "2.3794 -4.1212 0.0000", "-2.3794 1.3737 4.3315"], "atoms_Å": ["Al -4.7587 0.0000 1.9243", "Al 0.0000 -2.7474 2.4072", "Al -2.3794 -1.3737 0.2415", "Al -2.3794 -1.3737 4.0901", "O -3.3008 0.0000 3.2487", "O -1.4579 -2.7474 1.0829", "O -3.1083 -2.8586 3.2487", "O -1.6504 0.1112 1.0829", "O -0.7289 -1.2626 3.2487", "O -4.0298 -1.4849 1.0829"], "static_permittivity_in_r2SCAN_xx_yy_zz": [9.3, 9.3, 11.3], "supercells": {"small": {"atoms": 80, "nearest_image_Å": 9.5}, "main": {"atoms": 190, "nearest_image_Å": 12.7, "matrix": [[-2, -3, -1], [0, 2, -1], [3, 0, -1]], "k_point": [0.23, -0.23, -0.25]}, "large": {"atoms": 380, "nearest_image_Å": 16.1}}}, "notes_on_the_results": {"notes_with_values_in_HSE06_unless_they_name_another_method": ["O_i(+2) has another spin within 0.1 eV, so its spin is undecided.", "O_i(+2) has a state in which atoms of the host have joined or left their sites to take the further holes, which isn't counted. It would lie under the less positive charges for a Fermi level below 0.34 eV. The state that is given lies 0.24 eV above it."]}, "run_times": ["search of many r²SCAN relaxations, four at a time, in the small cell, 11 runs (80 to 81 atoms): 572 to 1,652 s each on 16 vCPUs (AMD EPYC).", "r²SCAN relaxation, in the main cell, 54 runs: 32 to 210 s each on 8 vCPUs (AMD EPYC, Intel Xeon).", "HSE06 band edges, in the primitive cell (10 atoms): 9 s on 32 vCPUs (AMD EPYC).", "r²SCAN band edges, in the primitive cell, 2 runs (10 atoms): 8 to 29 s each on 32 vCPUs (AMD EPYC).", "HSE06 relaxation, in the main cell, 26 runs: 5 to 296 s each on one H100.", "r²SCAN relaxation, in the large cell: 32 s on 32 vCPUs (AMD EPYC).", "r²SCAN relaxation, in the large cell, 4 runs: 5 to 10 s each on one H100.", "PBE0 relaxation, in the main cell, 5 runs: 5 to 8 s each on one H100.", "PBE0 band edges, in the primitive cell (10 atoms): 10 s on 32 vCPUs (AMD EPYC)."]}